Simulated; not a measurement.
{"formula": "Nb0.222Cr0.778Si2", "space_group": "P6_222", "property": "random alloy", "of": {"alloy": "Nb1-xCrxSi2", "x": 0.778}, "method": {"name": "r²SCAN on a special quasirandom cell of 54 atoms, at 0 K and without the entropy of mixing", "program": "The DFT code, and icet 4.0 for the arrangement", "known_error": "We have no test on such alloys, and in our tests on eight alloys of two metals, the mixing energy missed the measured or fitted one by 17 meV per atom on average, and by 48 in Cu–Au."}, "notes": ["In our tests on metals, r²SCAN made strong magnets' moments 14% too large on average, and gave moments to many that have no magnetic order, which can also shift a mixing energy.", "The cell holds only 4 Nb atoms, so it is a rough stand-in for a random alloy.", "The distances are means over each shared site's 10 nearest atoms.", "r²SCAN puts the magnetic metals Cr, Fe and Co too low in energy beside many of their compounds, so one that has been made can seem unstable, most of all where that element is among its competing phases. In our tests, the formation energies of CoSb, Co₂P, Zr₂Co, HfCo₂, FeGe, FeSi and Cr₃Si lay about 0.1 to 0.2 eV per atom above measured ones, but those of Pt's alloys with Cr or Fe (CrPt₃, FePt, FePt₃ and Fe₃Pt) lay about as far below."], "caution": "Some of these results are doubtful; see the notes after them.", "values": {"mixing_energy_meV_per_atom": 59.9, "interaction_parameter_eV_per_shared_site": 1.041, "formation_energy_eV_per_atom": -0.251, "net_spin_moment_μB_per_atom": 0.06, "mean_sizes_of_spin_moments_in_atomic_spheres_μB": {"Cr": 0.26, "Nb": 0.08}, "density_g_per_cm3": 5.27, "volume_Å3_per_atom": 12.32, "volume_above_vegards_law_percent": 1.0, "mean_nearest_neighbour_distances_Å": {"Nb–Si": 2.59, "Cr–Si": 2.54}}, "structure": {"cell": {"a": 4.483, "c": 6.371}, "sites": [[{"Nb": 0.222, "Cr": 0.778}, "3c", 0.5, 0, 0], ["Si", "6i", 0.1643, 0.3286, 0]], "relaxed_in": "r²SCAN", "starting_structure": "one between the relaxed NbSi2 and CrSi2, both begun in the structure of NbSi2, which is a measured one from the Crystallography Open Database"}, "ground_state": {"method": "r²SCAN", "program": "dft", "energy_above_hull_meV_per_atom": 76}, "notes_on_the_results": {"notes": ["The cell has no gap in r²SCAN, so HSE06 wasn't run.", "Among measured and predicted phases the hull is of CrSi2 (I4/mmm) and NbSi2 (P6_422), and lies 16 meV per atom below the end members in this structure, from which the mixing energy is taken.", "The mixing energy takes the end members on the cell's own k-points, and would be 60.0 meV per atom with them on their usual meshes. In our tests on small cells of metals, the k-points left errors of up to 4 meV per atom in the mixing energy.", "Neither end member was found to have moments, and the cell was started with parallel spins on Nb. Another cell, which was started without spin, gave a mixing energy of 61.1 meV per atom, at x = 0.778. No other start was tried, so a lower state may exist.", "The structure is the supercell's average, in NbSi2's symmetry, and the atoms lie up to 0.11 Å from its sites. A learned potential took the relaxation's first steps, and DFT finished it.", "The formation energy is relative to antiferromagnetic bcc Cr, bcc Nb and diamond Si.", "The CrSi₂ on the hull lies 21 meV per atom below a measured form, which is in space group P6_422 (COD 1532201)."]}, "run_times": {"this_property": ["r²SCAN single point, 5 runs (9 atoms): from 7 s (384 k-points, light settings) to 12 s (968 k-points) on 4 vCPUs (AMD EPYC), summing to 50 s.", "r²SCAN relaxation (9 atoms, 384 k-points, 4 steps): 10 s on 4 vCPUs (AMD EPYC).", "r²SCAN single point with band energies (9 atoms, 384 k-points, bands at 152 k-points): 21 s on 4 vCPUs (AMD EPYC).", "The learned potential PET-OMat, first guess at the structure, which DFT may not use (9 atoms): 6 s on 4 vCPUs (AMD EPYC).", "r²SCAN single point, 3 runs (9 atoms): from 8 s (108 k-points, spin-polarised) to 11 s (486 k-points) on 4 vCPUs (Intel Xeon), summing to 28 s.", "r²SCAN single point, 4 runs: from 21 s (9 atoms, 1,008 k-points) to 6.1 min (54 atoms, 168 k-points, spin-polarised) on 16 vCPUs (Intel Xeon), summing to 11 min.", "r²SCAN relaxation (9 atoms, 245 k-points, 5 steps): 8 s on 4 vCPUs (Intel Xeon).", "r²SCAN relaxation, 2 runs (54 atoms, 75 k-points, 5 steps): 2.1 min and 6.8 min (spin-polarised) on 16 vCPUs (Intel Xeon).", "r²SCAN single point with band energies, 3 runs (9 atoms, 245 k-points): from 5 s (bands at 9 k-points) to 12 s (bands at 111 k-points) on 4 vCPUs (Intel Xeon), summing to 25 s.", "The learned potential PET-OMat, relaxations of the shaken end members, with the choice of their supercell (54 atoms): 13 s on 4 vCPUs (AMD EPYC).", "icet and the learned potential PET-OMat, search for a special quasirandom structure, and its relaxation to start DFT from (54 atoms): 14 s on 4 vCPUs (AMD EPYC).", "Together these used 5.4 vCPU-hours.", "Its runs, timed or not, include those on its pure end members."]}}